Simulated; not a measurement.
{"formula": "La2TiPdAs2O2", "space_group": "P-4m2", "property": "Bader charges", "method": {"name": "r²SCAN, with Bader's analysis of the density", "program": "our DFT code", "known_error": "In our tests on over 100 crystals, our DFT code's and VASP's mean charges of an element differed by 0.01 e in the median, and by about 0.3 e at most, in perchlorates, where our DFT code's match a calculation with all the electrons."}, "notes": ["A Bader charge is not an oxidation state: in a salt it's usually smaller, and in an alloy it also counts how the atoms share the space.", "Our own script averages the atoms' charges, and gives any maximum of the density on a bond between two like atoms of a non-metal or metalloid to those atoms."], "caution": "The crystal's structure or ground state is in some doubt; see the notes after the results.", "structure": {"cell": {"a": 4.114, "c": 9.058}, "sites": [["La", "2g", 0, 0.5, 0.3671], ["Ti", "1a", 0, 0, 0], ["Pd", "1b", 0.5, 0.5, 0], ["As", "2g", 0, 0.5, 0.8351], ["O", "1c", 0.5, 0.5, 0.5], ["O", "1d", 0, 0, 0.5]], "relaxed_in": "r²SCAN", "starting_structure": "a calculated one from the Open Quantum Materials Database"}, "values": {"mean_charges_e": {"La": 2.02, "Ti": 1.48, "Pd": -0.55, "As": -1.13, "O": -1.35}, "mean_basin_volumes_Å3": {"La": 19.9, "Ti": 11.1, "Pd": 21.0, "As": 27.2, "O": 13.5}}, "ground_state": {"method": "r²SCAN", "program": "our DFT code", "energy_above_hull_meV_per_atom": 0, "magnetic_order": "none"}, "notes_on_the_results": {"notes": ["The remaining notes are on the crystal's structure and ground state.", "In r²SCAN, a gap as narrow as this crystal's is often half the real one, or less."]}, "run_times": {"this_property": ["Our DFT code, r²SCAN single point with Bader charges (8 atoms, 256 k-points): 20 s on 4 vCPUs (AMD EPYC)."]}}